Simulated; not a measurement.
{"formula": "YSc5Pd4", "space_group": "P4/mmm", "property": "Bader charges", "method": {"name": "r²SCAN, with Bader's analysis of the density", "program": "our DFT code", "known_error": "In our tests on over 100 crystals, our DFT code's and VASP's mean charges of an element differed by 0.01 e in the median, and by about 0.3 e at most, in perchlorates, where our DFT code's match a calculation with all the electrons."}, "notes": ["Sites are numbered by element in the order of the structure's list, and are given only where an element's atoms differ by 0.05 e or more.", "A Bader charge is not an oxidation state: in a salt it's usually smaller, and in an alloy it also counts how the atoms share the space.", "Our own script averages the atoms' charges, and gives any maximum of the density on a bond between two like atoms of a non-metal or metalloid to those atoms.", "Electrons between the atoms, as in an electride, count as an atom's unless the density has a maximum there."], "caution": "The crystal's structure or ground state is in some doubt; see the notes after the results.", "structure": {"cell": {"a": 3.314, "c": 18.256}, "sites": [["Y", "1a", 0, 0, 0], ["Sc", "1d", 0.5, 0.5, 0.5], ["Sc", "2h", 0.5, 0.5, 0.1427], ["Sc", "2h", 0.5, 0.5, 0.3204], ["Pd", "2g", 0, 0, 0.2307], ["Pd", "2g", 0, 0, 0.4099]], "relaxed_in": "r²SCAN", "starting_structure": "a calculated one from the Alexandria database"}, "values": {"mean_charges_e": {"Y": 0.12, "Sc": 1.35, "Pd": -1.72}, "charges_of_unlike_sites_e": {"Sc1": 1.6, "Sc2": 0.98, "Sc3": 1.6, "Pd1": -1.83, "Pd2": -1.61}, "mean_basin_volumes_Å3": {"Y": 29.2, "Sc": 13.4, "Pd": 26.1}}, "ground_state": {"method": "r²SCAN", "program": "our DFT code", "energy_above_hull_meV_per_atom": 65, "magnetic_order": "antiferromagnetic"}, "notes_on_the_results": {"notes": ["The remaining notes are on the crystal's structure and ground state.", "DFT often gives a metal weak moments that the real one lacks, so this one's may not be real.", "In its magnetic order, a distortion strains the crystal by up to 0.2%, which is averaged out in the structure that is given."]}, "run_times": {"this_property": ["Our DFT code, r²SCAN single point with Bader charges, 2 runs (40 atoms, 120 k-points, spin-polarised): 5.2 to 6.0 min each on 16 vCPUs (AMD EPYC)."]}}